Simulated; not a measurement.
{"formula": "CsK2Sb", "space_group": "Fm-3m", "property": "point defect", "of": {"defect": "Sn on Sb's site"}, "method": {"name": "HSE06 supercell at one k-point, with the atoms held where r²SCAN+rVV10 left them after a search in PBEsol, and corrected for its size", "program": "VASP 6.6.1, with our DFT code for the band gap and the permittivities, and pydefect 0.10.1 for the correction"}, "notes": ["Charges from +3 to −1 were calculated, in a supercell of 48 atoms whose images lie 12.1 Å apart. There, at one mean-value k-point, away from Γ, VASP relaxed 17 defect structures with PBEsol, and then, with r²SCAN+rVV10, the best at each charge that the defect held. A relaxation stops, often at its first step in the second functional, once it is predicted to gain under 4 meV more in the first or 8 meV in the second, and that gain is counted. One that runs out of steps may have up to 50 meV left. The size correction (after Kumagai and Oba) uses a static permittivity of 13.3.", "Each charge's spin was chosen at a k-point that splits degenerate levels, and in PBEsol unless another came close there, so a higher one may be the true one. Only the nearest neighbours are listed, so longer bonds may be left out.", "The remaining notes are on the crystal's structure and ground state.", "The gap in r²SCAN+rVV10 is typically 20 to 30% too narrow, by our tests.", "With spin–orbit coupling a gap in r²SCAN+rVV10 is usually too narrow, so it needn't be nearer the real one than the gap without."], "values": {"host_band_gap_eV": 1.77, "stable_charges": [1, 0, -1], "transition_levels": [{"charges": "+1/0", "above_valence_band_eV": 0.41, "below_conduction_band_eV": 1.36}, {"charges": "0/-1", "above_valence_band_eV": 1.13, "below_conduction_band_eV": 0.64}]}, "structure": {"cell": {"a": 8.547}, "sites": [["Cs", "4a", 0, 0, 0], ["K", "8c", 0.25, 0.25, 0.25], ["Sb", "4b", 0.5, 0.5, 0.5]], "relaxed_in": "r²SCAN+rVV10", "starting_structure": "a calculated one from the Materials Project"}, "ground_state": {"method": "r²SCAN+rVV10", "program": "our DFT code", "energy_above_hull_meV_per_atom": 0, "magnetic_order": "none"}, "notes_on_the_results": {"notes": ["VASP then ran HSE06 on three of the defect's structures and on the perfect cell, with the atoms held. Those are the states that were stable in r²SCAN or might become so, and the hybrid hasn't tested any other charge. The valence-band top is the perfect cell's highest level, moved by r²SCAN's step from its k-point to the true top, and the gap of 1.8 eV is HSE06's by our DFT code. These values leave out spin–orbit coupling, which narrows the ground state's gap by 0.15 eV.", "As the Fermi level rises through the gap, the defect's charge goes from +1 to 0, then −1. (+1/0) lies 0.41 eV above the valence-band top and 1.36 eV below the conduction-band bottom. (0/−1) lies 1.13 eV above the valence-band top and 0.64 eV below the conduction-band bottom.", "Counting from the valence-band top, the study from r²SCAN+rVV10's energies, in the same gap, has (+1/0) at 0.42 eV; (0/−1) at 1.14 eV.", "At a charge of −1, it has 8 K at 3.67 to 3.71 Å and 6 Cs at 4.21 to 4.27 Å, where Sb had 8 K at 3.70 Å and 6 Cs at 4.27 Å. At a charge of 0, with one unpaired electron and 62% of the atoms' spin on one Sn, it has 8 K at 3.74 Å and 6 Cs at 4.25 to 4.32 Å, where Sb had 8 K at 3.70 Å and 6 Cs at 4.27 Å. At a charge of +1, with two unpaired electrons and 65% of the atoms' spin on one Sn, it has 8 K at 3.81 Å and 6 Cs at 4.32 to 4.38 Å, where Sb had 8 K at 3.70 Å and 6 Cs at 4.27 Å."], "on_the_method": {"known_error": "Only two deep acceptors' levels were checked, which were 0.06 and 0.13 eV deeper than measured."}}, "run_times": {"this_property": ["Our DFT code, r²SCAN single point, 2 runs (4 atoms): 3 s (4×4×4 k-mesh) and 3 s (6×6×6 k-mesh) on 4 vCPUs (AMD EPYC).", "Our DFT code, r²SCAN single point with band energies, 2 runs (4 atoms, 4×4×4 k-mesh): 3 s (bands at 11 k-points) and 4 s (bands at 32 k-points) on 4 vCPUs (AMD EPYC).", "Our DFT code, HSE06 single point with band energies (4 atoms, 4×4×4 k-mesh, bands at 1 k-point): 14 s on 16 vCPUs (AMD EPYC).", "Our DFT code, r²SCAN single point with band energies (4 atoms, 5×5×5 k-mesh, bands at 4 k-points): 5 s on 4 vCPUs (AMD EPYC).", "Our DFT code, r²SCAN DFPT Γ-point phonons, permittivity and Born charges with their ground state (4 atoms, 5×5×5 k-mesh, further k-points of its own for the field's response): 35 s on 4 vCPUs (AMD EPYC).", "pydefect, finite-size charge corrections, 20 runs: 2 to 3 s each on 4 vCPUs, summing to 45 s.", "Its runs, timed or not, include those on the perfect crystal, and the semilocal search for the defect's structures."]}}